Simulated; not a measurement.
{"formula": "Pt2Te3S", "space_group": "C2/m", "property": "relaxed structure and formation energy", "method": {"name": "r²SCAN+rVV10", "program": "our DFT code", "known_error": "On layered crystals in our tests, it missed measured formation enthalpies by 0.08 eV per atom and volumes by 1.9% on average. Its competing phases and elements may have used any of our builds. Put on one zero, their energies agreed within 0.13 meV per atom in nine of ten, but about one magnetic run in fifty ended in another state."}, "notes": ["The values with spin–orbit coupling rest on a further run, with no atom moved. All the others leave it out. In our tests on six compounds, our DFT code and VASP differed by 0.01 eV per atom on average in the coupling's effect on the formation energy.", "The hull is built from a list of measured and predicted phases of these elements, in the same method. Most of those were relaxed by a learned potential and then loosely by DFT, which in a few left the potential's cell as it was.", "In our tests the cohesive energies of 22 transition metals missed by 0.4 eV per atom on average, and a compound carries its elements' errors in proportion.", "The states at the Fermi level are averaged over about 0.1 eV.", "A label such as Pt1 counts that element's sites, in the structure's order.", "The formation energy is relative to fcc Pt, trigonal Te and orthorhombic S₈.", "Our list of phases has no other structure of this formula, so none was compared."], "values": {"formation_energy_eV_per_atom": -0.362, "energy_above_hull_meV_per_atom": 69, "cohesive_energy_eV_per_atom": 4.17, "band_gap_eV": 0.0, "states_at_fermi_level_per_eV_per_atom": 0.2, "unenhanced_sommerfeld_coefficient_mJ_per_K2_per_mol_of_atoms": 0.47, "density_g_per_cm3": 8.55, "volume_Å3_per_atom": 26.07, "magnetic_order": "none", "formation_energy_with_spin_orbit_eV_per_atom": -0.345, "band_gap_with_spin_orbit_eV": 0.0, "states_at_fermi_level_with_spin_orbit_per_eV_per_atom": 0.25, "dimensions_of_bonding": 2, "is_polar": false, "nearest_neighbours_Å": {"Pt–S": 2.43, "Pt–Te": 2.65}, "neighbours": {"Pt1": "2 S at 2.49 Å and 4 Te (2 at 2.65, 1 at 2.67 and 1 at 2.68 Å) [PtS₂Te₄ octahedron, angles 82 to 102°]", "Pt2": "1 S at 2.43 Å and 5 Te (2 at 2.66 and 3 at 2.67 Å) [PtSTe₅ octahedron, angles 86 to 95°]", "Te1": "3 Pt (2 at 2.66 and 1 at 2.68 Å)", "Te2": "3 Pt at 2.67 Å", "Te3": "3 Pt (2 at 2.65 and 1 at 2.67 Å)", "S": "3 Pt (1 at 2.43 and 2 at 2.49 Å)"}, "shortest_distances_of_other_pairs_Å": {"Pt–Pt": 3.76}, "lowest_mixture_of_other_formulas": [{"formula": "PtTe2", "space_group": "P-3m1", "share_of_atoms": 0.75, "formation_energy_eV_per_atom": -0.427, "structure_is_from": "the Materials Project"}, {"formula": "PtS2", "space_group": "P-3m1", "share_of_atoms": 0.25, "formation_energy_eV_per_atom": -0.444, "structure_is_from": "the Materials Project"}], "energy_above_that_mixture_meV_per_atom": 69}, "structure": {"cell": {"a": 16.14, "b": 3.861, "c": 13.281, "beta": 130.89}, "sites": [["Pt", "4i", 0.2406, 0, 0.1218], ["Pt", "4i", 0.2598, 0, 0.6356], ["Te", "4i", 0.1156, 0, 0.1879], ["Te", "4i", 0.3646, 0, 0.5425], ["Te", "4i", 0.3669, 0, 0.0577], ["S", "4i", 0.1666, 0, 0.723]], "relaxed_in": "r²SCAN+rVV10", "before_relaxation": {"source": "a calculated one from the Alexandria database", "space_group": "C2/m", "cell": {"a": 16.967, "b": 3.909, "c": 13.453, "beta": 128.61}, "sites": [["Pt", "4i", 0.2336, 0, 0.1152], ["Pt", "4i", 0.2658, 0, 0.641], ["Te", "4i", 0.118, 0, 0.1909], ["Te", "4i", 0.3506, 0, 0.5265], ["Te", "4i", 0.3596, 0, 0.0568], ["S", "4i", 0.1839, 0, 0.7383]]}}, "notes_on_the_results": {"notes": ["DFT reaches this structure both by itself and after a learned potential has taken the relaxation's first steps. No distortion of lower symmetry was looked for, except any that an order of spins or orbitals brings, so the crystal may be unstable against one.", "Through its 4 Te and 2 S, Pt1 shares edges with 6 Pt. Through its 5 Te and 1 S, Pt2 shares edges with 6 Pt.", "The strongest bonds, judged by their lengths, form layers, and the shortest contact between those is Te–Te at 3.71 Å.", "No lower state came from starting with parallel spins.", "It has no gap, as the valence and conduction bands overlap, by at least 0.50 eV.", "With spin–orbit coupling it has no gap, as the valence and conduction bands overlap by at least 0.51 eV. Without it there is none, as they overlap by at least 0.50 eV. The two overlaps come from different k-points, so a change in them needn't all be the coupling's."]}, "run_times": {"relaxation_and_ground_state": ["The learned potential PET-MAD, first guess at the structure, which DFT may not use (12 atoms): 10 s on 4 vCPUs (AMD EPYC).", "Our DFT code, r²SCAN+rVV10 single point, 2 runs (12 atoms, 36 k-points, spin-polarised): 20 to 24 s each on 4 vCPUs (AMD EPYC).", "Our DFT code, r²SCAN+rVV10 single point, 3 runs (12 atoms, 108 k-points, light settings): from 10 s to 17 s (spin-polarised) on 16 vCPUs (AMD EPYC), summing to 41 s.", "Our DFT code, r²SCAN+rVV10 relaxation, 4 runs (12 atoms): from 14 s (36 k-points, 7 steps) to 45 s (300 k-points, 6 steps) on 16 vCPUs (AMD EPYC), summing to 96 s.", "Our DFT code, r²SCAN+rVV10 single point with band energies, 3 runs (12 atoms, 144 k-points): from 11 s (bands at 15 k-points) to 27 s (bands at 232 k-points) on 16 vCPUs (AMD EPYC), summing to 54 s.", "Our DFT code, r²SCAN+rVV10 single point with density of states (12 atoms, 81 k-points, 648-point k-mesh for the density of states): 18 s on 16 vCPUs (AMD EPYC).", "Our DFT code, r²SCAN+rVV10+SOC single point with density of states (12 atoms, 81 k-points, 648-point k-mesh for the density of states): 76 s on 16 vCPUs (AMD EPYC).", "Our DFT code, r²SCAN+rVV10+SOC single point with band energies (12 atoms, 81 k-points, bands at 13 k-points): 24 s on 16 vCPUs (AMD EPYC).", "Together these used 86 vCPU-minutes."]}}